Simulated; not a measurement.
{"formula": "Sc8CO3N3", "space_group": "R-3m", "property": "surface energy and work function", "of": {"face": "(1 0 -1 1)", "terminations": ["O2N, with 4 Sc at 1.34 Å beneath it as cut", "4 Sc, with CON2 at 1.27 Å beneath it as cut"]}, "method": {"name": "r²SCAN on a slab", "program": "dft", "known_error": "In our r²SCAN tests, work functions were 0.2 eV too low on average and up to 0.7 (37 faces of 16 crystals), and five elements' mean surface energies within 21% of measurement; compounds' are untested."}, "notes": ["The surface stress is rough: in our test on one face of a metal, it went from 0.8 to 1.9 N/m with the mesh and the thickness.", "The slab's two sides differ, so its energy and stress are their means, and any pair of numbers is in the order of the terminations.", "The slab is bare and stoichiometric. A learned potential (PET-OMat) chose its cut and starting positions, from which r²SCAN relaxed it, with its middle held. A reconstruction may have been missed, and no other thickness was tried."], "values": {"mean_surface_energy_J_per_m2": 2.4, "work_function_eV": [5.43, 4.29], "mean_tensile_surface_stress_averaged_over_directions_N_per_m": -1.4, "outer_atoms_move_out_from_slab_middle_A": [{"N": -0.29, "O": -0.34}, {"Sc": {"least": -0.1, "greatest": 0.03}}]}, "structure": {"cell": {"a": 6.368, "c": 15.657}, "sites": [["Sc", "6c", 0, 0, 0.2446], ["Sc", "18h", 0.1614, 0.8386, 0.0828], ["C", "3a", 0, 0, 0], ["O", "9e", 0.5, 0, 0], ["N", "9d", 0.5, 0, 0.5]], "relaxed_in": "r²SCAN", "starting_structure": "a calculated one from the Alexandria database", "slab": {"atoms": 30, "thickness_A": 10.4, "surface_cell": {"a": 6.37, "b": 6.38, "gamma": 119.9}}}, "ground_state": {"method": "r²SCAN", "program": "dft", "energy_above_hull_meV_per_atom": 15, "magnetic_order": "none"}, "notes_on_the_results": {"notes": ["The cut breaks 28.4 Sc–Sc (3.19 to 3.28 Å), 17.0 Sc–O (2.27 to 2.30 Å) and 8.5 Sc–N (2.21 to 2.24 Å) bonds per nm², for the two new faces together.", "Another cut of this face gives 2.21 J/m², as the mean of its two sides.", "Another cut of this face gives 2.19 J/m²."]}, "run_times": {"this_property": ["The learned potential PET-OMat, first guess at the structure, which DFT may not use (15 atoms): 5 s on 4 vCPUs (AMD EPYC).", "The learned potential PET-OMat, screening and relaxations of candidate slabs, 3 runs (at most 112 atoms): from 31 s (1 face) to 2.3 min (13 faces) on 16 vCPUs, summing to 3.9 min.", "r²SCAN relaxation in a fixed cell, 5 runs (cell with vacuum): from 14 s (30 atoms, 36 k-points, 6 steps) to 3.7 min (60 atoms, 24 k-points, 6 steps) on 16 vCPUs, summing to 9.5 min.", "r²SCAN single point, 9 runs: from 19 s (30 atoms, 81 k-points, cell with vacuum) to 2.1 min (60 atoms, 45 k-points, cell with vacuum) on 16 vCPUs, summing to 8.5 min.", "Together these used 5.8 vCPU-hours.", "These runs were for 5 cuts of its faces together."]}}